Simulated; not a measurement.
{"formula": "YPo", "space_group": "Fm-3m", "property": "electron–phonon coupling and superconductivity", "method": {"name": "An attempt at harmonic phonons and their coupling to the electrons by linear response in PBEsol, with spin–orbit coupling", "program": "dft", "known_error": "In our tests on 11 heavy superconductors it gave 0.4 to 3.4 times the measured transition temperatures, and typically 0.8 times."}, "notes": ["The second relaxation and the linear response have no dispersion forces.", "The second relaxation has no spin–orbit coupling.", "It's in PBEsol since we don't run r²SCAN's linear response with spin–orbit coupling.", "The remaining notes are on the crystal's structure and ground state.", "A real form can lie above another if it is made at high pressure or temperature. DFT can also misrank two forms, as r²SCAN puts rutile above anatase, and hcp Co above bcc.", "Nearly all the compounds of Po from which the hull is built are copies of like elements' compounds, so a missing competing phase is likelier than usual."], "values": {"electron_phonon_coupling_lambda": null, "superconducting_temperature_K": null}, "structure": {"cell": {"a": 6.304}, "sites": [["Y", "4a", 0, 0, 0], ["Po", "4b", 0.5, 0.5, 0.5]], "relaxed_in": "r²SCAN+rVV10", "starting_structure": "a measured one from the Crystallography Open Database"}, "ground_state": {"method": "r²SCAN+rVV10", "program": "dft", "energy_above_hull_meV_per_atom": 79, "magnetic_order": "none"}, "notes_on_the_results": {"notes": ["No value is given. In PBEsol it has an imaginary harmonic phonon, of 3.2i meV at q = (0.67, 0.67, 0) in the reciprocal axes of the cell that is given. The crystal may distort, or be held by its atoms' own motion, or the functional may be wrong. A mode this small can also come from too few k-points. In that phonon, Y has 60% of the atoms' mean square displacement and Po 40%. Of the mean square motion between Y and its nearest neighbours (Po), 1% is along the bonds and the rest across them. For the linear response, the crystal was first relaxed again in PBEsol, where its volume is 2.4% smaller.", "The remaining notes are on the crystal's structure and ground state.", "The crystal lies 79 meV per atom above another structure of this formula, one built by analogy with a form of YTe, in space group P-6m2."]}, "run_times": {"this_property": ["PBEsol single point (2 atoms, 5×5×5 k-mesh): 2 s on 4 vCPUs (Intel Xeon).", "PBEsol relaxation, 2 runs (2 atoms): 8 s (15×15×15 k-mesh, 2 steps) and 13 s (11×11×11 k-mesh, 8 steps) on 4 vCPUs (Intel Xeon).", "PBEsol+SOC DFPT electron–phonon coupling with its ground state, Boltzmann resistivity and Eliashberg equations, stopped early after an imaginary phonon (2 atoms, 9×9×9 k-mesh, 3×3×3 q-mesh): 1.9 min on 16 vCPUs (Intel Xeon).", "Together these used 32 vCPU-minutes."]}}